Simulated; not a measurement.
{"formula": "Ca2Pd4Ge3Sb", "space_group": "P-4m2", "property": "Bader charges", "method": {"name": "r²SCAN, with Bader's analysis of the density", "program": "our DFT code", "known_error": "In our tests on over 100 crystals, our DFT code's and VASP's mean charges of an element differed by 0.01 e in the median, and by about 0.3 e at most, in perchlorates, where our DFT code's match a calculation with all the electrons."}, "notes": ["Sites are numbered by element in the order of the structure's list, and are given only where an element's atoms differ by 0.05 e or more.", "A Bader charge is not an oxidation state: in a salt it's usually smaller, and in an alloy it also counts how the atoms share the space.", "Our own script averages the atoms' charges, and gives any maximum of the density on a bond between two like atoms of a non-metal or metalloid to those atoms.", "Electrons between the atoms, as in an electride, count as an atom's unless the density has a maximum there.", "The values leave out spin–orbit coupling."], "values": {"mean_charges_e": {"Ca": 1.46, "Pd": -0.73, "Ge": -0.01, "Sb": 0.03}, "charges_of_unlike_sites_e": {"Pd1": -0.63, "Pd2": -0.63, "Pd3": -0.82}, "mean_basin_volumes_Å3": {"Ca": 14.3, "Pd": 21.9, "Ge": 19.2, "Sb": 24.1}}, "structure": {"cell": {"a": 4.37, "c": 10.364}, "sites": [["Ca", "2g", 0, 0.5, 0.2409], ["Pd", "1a", 0, 0, 0], ["Pd", "1b", 0.5, 0.5, 0], ["Pd", "2g", 0, 0.5, 0.645], ["Ge", "1c", 0.5, 0.5, 0.5], ["Ge", "2g", 0, 0.5, 0.8811], ["Sb", "1d", 0, 0, 0.5]], "relaxed_in": "r²SCAN", "starting_structure": "a calculated one from the Alexandria database"}, "ground_state": {"method": "r²SCAN", "program": "our DFT code", "energy_above_hull_meV_per_atom": 59, "magnetic_order": "none"}, "run_times": {"this_property": ["Our DFT code, r²SCAN single point with Bader charges (10 atoms, 432 k-points): 48 s on 4 vCPUs (AMD EPYC)."]}}